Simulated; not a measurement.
{"formula": "Ba2InRuO6", "space_group": "P-3m1", "property": "Bader charges", "method": {"name": "r²SCAN, with Bader's analysis of the density", "program": "our DFT code", "known_error": "In our tests on over 100 crystals, our DFT code's and VASP's mean charges of an element differed by 0.01 e in the median, and by about 0.3 e at most, in perchlorates, where our DFT code's match a calculation with all the electrons."}, "notes": ["Sites are numbered by element in the order of the structure's list, and are given only where an element's atoms differ by 0.05 e or more.", "A Bader charge is not an oxidation state: in a salt it's usually smaller, and in an alloy it also counts how the atoms share the space.", "Our own script averages the atoms' charges, and gives any maximum of the density on a bond between two like atoms of a non-metal or metalloid to those atoms.", "The remaining notes are on the crystal's structure and ground state.", "A real form can lie above another if it is made at high pressure or temperature. DFT can also misrank two forms, as r²SCAN puts rutile above anatase, and hcp Co above bcc.", "r²SCAN can choose the wrong magnetic order, or give one to a crystal that really has none."], "caution": "The crystal's structure or ground state is in some doubt; see the notes after the results.", "structure": {"cell": {"a": 5.862, "c": 14.509}, "sites": [["Ba", "2c", 0, 0, 0.2473], ["Ba", "2d", "1/3", "2/3", 0.0946], ["Ba", "2d", "1/3", "2/3", 0.4019], ["In", "1a", 0, 0, 0], ["In", "2d", "1/3", "2/3", 0.6514], ["Ru", "1b", 0, 0, 0.5], ["Ru", "2d", "1/3", "2/3", 0.8431], ["O", "6i", 0.1561, 0.8439, 0.5778], ["O", "6i", 0.1728, 0.8272, 0.9155], ["O", "6i", 0.513, 0.487, 0.2427]], "relaxed_in": "r²SCAN", "starting_structure": "a measured one from the Crystallography Open Database"}, "values": {"mean_charges_e": {"Ba": 1.61, "In": 1.97, "Ru": 2.1, "O": -1.22}, "charges_of_unlike_sites_e": {"In1": 2.02, "In2": 1.95, "Ru1": 2.17, "Ru2": 2.07}, "mean_basin_volumes_Å3": {"Ba": 22.6, "In": 10.9, "Ru": 9.6, "O": 13.0}}, "ground_state": {"method": "r²SCAN", "program": "our DFT code", "energy_above_hull_meV_per_atom": 29, "magnetic_order": "antiferromagnetic"}, "notes_on_the_results": {"notes": ["The remaining notes are on the crystal's structure and ground state.", "The crystal lies 29 meV per atom above another structure of this formula, one from Alexandria in space group Fm-3m.", "Without a U, the gap in r²SCAN of a compound with moments on an open d shell can be several times too narrow.", "The ground state leaves out spin–orbit coupling, which is strong on Ru, and can change or remove the moments, and with them the order and any gap."]}, "run_times": {"this_property": ["Our DFT code, r²SCAN single point with Bader charges (60 atoms, 72 k-points, spin-polarised): 2.9 min on 16 vCPUs (AMD EPYC)."]}}